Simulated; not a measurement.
{"formula": "KIF4", "space_group": "I4/mcm", "property": "band gap", "method": {"name": "HSE06, without phonons or spin–orbit coupling, but for the values that name the coupling", "program": "dft"}, "notes": ["The change that spin–orbit coupling makes to the gap is from HSE06 made self-consistent with it.", "Coordinates of k are in the reciprocal axes of the conventional cell."], "values": {"band_gap_eV": 4.5, "gap_type": "indirect, but nearly direct", "valence_top_at": "zone-boundary point k = (0.5, 0.5, 0)", "conduction_bottom_at": "zone-boundary point k = (0, 0, 1)", "least_direct_gap_eV": 4.52, "least_direct_gap_at": "zone-boundary point k = (0, 0, 1)", "band_gap_with_spin_orbit_eV": 4.44, "least_direct_gap_with_spin_orbit_eV": 4.46}, "structure": {"cell": {"a": 6.338, "c": 11.369}, "sites": [["K", "4a", 0, 0, 0.25], ["I", "4d", 0, 0.5, 0], ["F", "16l", 0.1593, 0.6593, 0.1284]], "relaxed_in": "r²SCAN", "starting_structure": "a calculated one, made by putting other elements into a structure from the Materials Project or the Crystallography Open Database and relaxing it with the learned potential PET-OMat"}, "ground_state": {"method": "r²SCAN", "program": "dft", "energy_above_hull_meV_per_atom": 0, "band_gap_eV": 3.45, "band_gap_with_spin_orbit_eV": 3.38, "magnetic_order": "none"}, "notes_on_the_results": {"on_the_method": {"known_error": "In our tests on ten ionic halides to which it gave 4 to 6 eV, HSE06 was 1.1 to 2.6 eV narrower than the measured band gap."}}, "run_times": {"this_property": ["HSE06 single point with band energies (12 atoms, 3×3×3 k-mesh, bands at 5 k-points): 18 s on 16 vCPUs (Intel Xeon).", "HSE06 single point (12 atoms, 16 k-points): 12 s on 16 vCPUs (Intel Xeon).", "HSE06+SOC single point (12 atoms, 16 k-points): 16 s on 16 vCPUs (AMD EPYC).", "Together these used 12 vCPU-minutes."]}}